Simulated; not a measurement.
{"formula": "Ba2IrZnN", "space_group": "P4/mmm", "property": "optical response and colour of a metal", "method": {"name": "r²SCAN+rVV10", "program": "dft", "known_error": "In our tests on 21 metals, its reflectance near 633 nm missed the measured one by 4 percentage points in the median, but by 19 to 28 in copper, TiN and AuAl₂, and in an earlier test by 38 in VN."}, "notes": ["The spectrum is that of independent particles, without local fields or spin–orbit coupling. The free electrons' damping isn't calculated, but taken as 0.1 eV. The transitions between bands are smeared by 0.1 eV, and their lifetimes, which would smooth peaks and dips, are left out.", "A reflectance is a flat surface's at normal incidence, and the colour is that of its mirror reflection in daylight. They and ε are means over polarisations. The film is free-standing and has that mean ε, and the sunlight is AM1.5G. The sphere is far smaller than the wavelength, and a value for a range is a mean over photon energy. The dip is the lowest clear local minimum from 390 to 750 nm, and its place is only rough.", "The lowest plasmon is taken as the first energy at which ε₁ rises through zero with an ε₂ under 2, or under 5 if that zero is sharp. The strongest peak of energy loss can lie far higher."], "structure": {"cell": {"a": 5.751, "c": 3.768}, "sites": [["Ba", "2e", 0, 0.5, 0.5], ["Ir", "1a", 0, 0, 0], ["Zn", "1c", 0.5, 0.5, 0], ["N", "1b", 0, 0, 0.5]], "relaxed_in": "r²SCAN+rVV10", "starting_structure": "a calculated one from the Alexandria database"}, "values": {"unscreened_plasma_energy_of_free_electrons_eV": 4.44, "least_unscreened_plasma_energy_over_polarisations_eV": 4.18, "polarisation_of_plasmon_and_onset": "along c", "lowest_plasmon_eV": 3.93, "interband_onset_eV": null, "width_of_clear_window_above_plasmon_eV": 0.0, "reflectance_percent": {"450 nm": 47, "550 nm": 49, "633 nm": 46, "650 nm": 45}, "permittivity_at_633_nm": {"ε1": -3.6, "ε2": 8.9}, "dip_in_reflectance": {"wavelength_nm": 650, "reflectance_percent": 45}, "interband_ε2": {"0.5 eV": 35, "0.75 eV": 24, "1 eV": 24, "1.25 eV": 21, "1.5 eV": 17, "2 eV": 9.0, "3 eV": 6.4, "5 eV": 5.7}, "plasmonic_quality_−ε1/ε2_at_633_nm": 0.4, "colour_CIELAB": {"L*": 75, "a*": -1, "b*": 2, "C*": 2}, "sunlight_absorbed_by_an_opaque_piece_percent": 44, "daylight_through_a_10_nm_film_percent": 45, "width_of_hyperbolic_range_eV": 0.0, "absorption_of_a_small_sphere_in_water_um2_per_um3": {"400 to 700 nm": 25, "700 to 1350 nm": 11}, "mean_interband_ε2_from_800_to_2500_nm": 24}, "ground_state": {"method": "r²SCAN+rVV10", "program": "dft", "energy_above_hull_meV_per_atom": 47, "magnetic_order": "none"}, "notes_on_the_results": {"notes": ["The free electrons' plasma energy is 4.44 eV (4.2 across c and 4.9 along c). The plasmon is given for light polarised along c, where the crystal conducts best. With the transitions between bands, the lowest plasmon lies at 3.93 eV, where that polarisation's ε₁ rises through zero and ε₂, with the free electrons' part, is 2.5. With such a loss a zero counts only if its width is under a fifth of its energy, and this one's width is 0.61 eV. By axis, the lowest plasmons are: none under 8 eV (a zero at 1.79 eV is too damped) across c and 3.93 eV along c.", "Up to 8 eV, the mean ε₂ of the transitions between bands has local peaks of 36 at 0.5 eV, 5.9 at 4.9 eV and 2.9 at 7.2 eV. For light polarised along c, the ε₂ of the transitions between bands is already over 1 at 0.3 eV, the lowest energy that is looked at, so no onset is given. It is over 1 at the plasmon, so no clear window, in which it would stay under 1, opens there.", "At 633 nm, by axis, ε is 2.6 + 7.1i across c and −16 + 12i along c. Depending on the polarisation, it reflects 31% across c and 76% along c, a contrast of 45 points.", "Between 0.5 and 5 eV, a small sphere of it in water absorbs with its most prominent peak at 3.62 eV, where its cross-section for each volume is 72 μm² per μm³ and ε is −1.8 + 2.7i for the polarisation that absorbs most. The sphere's plasmon needs ε₁ near −3.5 and a small ε₂.", "From 1.80 eV to 3.30 eV, ε₁ is negative for one polarisation and positive for another, and that is the widest of several such stretches. But to count as hyperbolic it has to be larger in size than ε₂ in both, and no such range is 0.05 eV wide. Within that stretch it comes nearest at 1.96 eV, where ε is 2.7 + 7.1i across c and −16 + 12i along c."]}, "run_times": {"this_property": ["r²SCAN+rVV10 single point with independent-particle optics (5 atoms, 504 k-points, 252-point k-mesh for the optics, 80 bands, k·p interpolation between the k-points): 54 s on 4 vCPUs (AMD EPYC)."]}}